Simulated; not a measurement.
{"formula": "MnInCr4Se8", "space_group": "F-43m", "property": "lattice thermal conductivity", "of": {"temperature_K": 300}, "method": {"name": "the phonons' Boltzmann equation with three-phonon, four-phonon and isotope scattering but none by electrons or spins, and wave-like tunnelling between branches, on forces from r²SCAN", "program": "The DFT code, phono3py 4.13 and FourPhonon 1.3, with our own scripts for the force constants", "known_error": "In our test on six metals, against the lattice's part in published calculations that have the electrons' scattering, three came within 15% and three were about 2 to 4 times too high, and four carbides and nitrides that we checked for their high values were 4 to 9 times too high."}, "notes": ["The crystal is taken as perfectly ordered, and any mixing of its elements on one kind of site, as in a solid solution, would usually lower the conductivity, and greatly if their masses differ widely.", "The conductivity is a mean over directions, for the perfect lattice as it is at 0 K, whether or not that survives to this temperature.", "The force constants were fitted to the forces in 56 randomly displaced supercells, without the long-range forces of Born charges, which need a gap.", "The forces are those of the ferromagnetic state that was calculated, at 0 K. Heat that the spins carry is left out, and so is their scattering of phonons. That scattering would lower the lattice's part, above all where the spins are disordered.", "In r²SCAN the crystal has no gap, or one of under 0.1 eV. Heat that electrons carry, which is most of a good metal's, is left out, and so is their scattering of phonons. In our test, InAs, InSb and black phosphorus, whose calculated gaps are under 0.1 eV, came within 13% of their measured conductivities. Cu, TiC and θ-TaN came within 15% of the lattice's part in published calculations that have that scattering, but W was 4 times as high. Al was about 2 to 3.5 times as high as published even without it. TiN, HfN, TaC and NbC, which were checked for their high values, were 4 to 9 times as high as published lattice parts.", "The strongest bonds set the cubic forces' share, which says little of a loosely held atom.", "The carriers' medians are weighted by the heat that each mode carries, and that of the free path needn't be the product of the other two. These medians follow whichever modes still carry the heat, so more scattering can raise them.", "Branches are counted from the lowest at each wavevector.", "The phonons' mesh has 729 wavevectors, and a listed mode's share of the heat is that of all its equivalent wavevectors together. The modes nearest Γ also stand for the longer waves that the mesh misses, so their shares, and those of the lowest frequencies, depend on the mesh.", "Tunnelling between branches is in the conductivity, and is left out of the shares of the heat and of the medians.", "An element's sites are numbered in the order in which the structure lists them.", "The heat capacity and the diffusivity too are the vibrations' alone.", "The supercells' electrons are smeared by 0.2 eV, which weakens any anomaly that comes from the Fermi surface.", "Wavevectors q are in the reciprocal axes of the conventional cell.", "The remaining notes are on the crystal's structure and ground state.", "Without a U, r²SCAN can turn an insulating sulfide or selenide with moments into a metal, as r²SCAN did GaV₄S₈ in our tests, though most such metals had no gap in HSE06 either.", "r²SCAN can give a metal moments that are too large, or that the real one lacks, and can choose the wrong order."], "caution": "Some of these results are doubtful; see the notes after them.", "structure": {"cell": {"a": 10.8}, "sites": [["Mn", "4a", 0, 0, 0], ["In", "4c", 0.25, 0.25, 0.25], ["Cr", "16e", 0.6272, 0.6272, 0.6272], ["Se", "16e", 0.3896, 0.3896, 0.3896], ["Se", "16e", 0.8647, 0.8647, 0.8647]], "relaxed_in": "r²SCAN", "starting_structure": "a calculated one, made by putting other elements into a structure from the Materials Project or the Crystallography Open Database and relaxing it with the learned potential PET-OMat"}, "values": {"conductivity_W_per_m_K": 6.6, "isotopically_pure_conductivity_W_per_m_K": 6.7, "conductivity_in_100_nm_grains_W_per_m_K": 3.5, "frequency_below_which_heat_is_carried_in_100_nm_grains_cm-1": {"50%": 54, "90%": 124}, "percent_of_heat_by_the_lowest_three_branches_in_100_nm_grains": 65, "lattice_thermal_diffusivity_mm2_per_s": 3.8, "isochoric_heat_capacity_MJ_per_m3_K": 1.74, "heat_carriers": {"median_free_path_nm": 79, "median_speed_km_per_s": 2.2, "median_lifetime_ps": 30, "percent_of_heat_capacity_that_carries_half_the_heat": 0.89}, "frequency_below_which_heat_is_carried_cm-1": {"50%": 43, "90%": 104}, "percent_of_heat_by_frequency_cm-1": {"0 to 20": 13, "20 to 40": 32, "40 to 60": 30, "60 to 80": 8, "80 to 100": 6, "100 to 120": 5, "120 to 140": 3, "over 140": 3}, "percent_of_heat_by_branch": {"1": 21, "2": 32, "3": 26, "4": 1, "5": 3, "6": 2, "7 to 42": 15}, "modes_that_carry_the_most_heat": [{"branch": 3, "at": "q = (1/9, 1/9, 1/9)", "equivalent_wavevectors": 8, "frequency_cm-1": 28, "speed_km_per_s": 4.6, "lifetime_ps": 100, "percent_of_heat": 8.9}, {"branch": 3, "at": "q = (1/3, 1/9, 1/9)", "equivalent_wavevectors": 24, "frequency_cm-1": 48, "speed_km_per_s": 4.1, "lifetime_ps": 31, "percent_of_heat": 4.5}, {"branch": 3, "at": "q = (2/9, 2/9, 0)", "equivalent_wavevectors": 12, "frequency_cm-1": 43, "speed_km_per_s": 4.1, "lifetime_ps": 45, "percent_of_heat": 3.7}, {"branch": 1, "at": "q = (2/9, 0, 0)", "equivalent_wavevectors": 6, "frequency_cm-1": 17, "speed_km_per_s": 2.5, "lifetime_ps": 190, "percent_of_heat": 3.3}, {"branch": 2, "at": "q = (2/9, 0, 0)", "equivalent_wavevectors": 6, "frequency_cm-1": 17, "speed_km_per_s": 2.5, "lifetime_ps": 190, "percent_of_heat": 3.3}, {"branch": 2, "at": "q = (1/3, 1/9, 1/9)", "equivalent_wavevectors": 24, "frequency_cm-1": 27, "speed_km_per_s": 2.3, "lifetime_ps": 68, "percent_of_heat": 3.1}, {"branch": 3, "at": "q = (2/9, 0, 0)", "equivalent_wavevectors": 6, "frequency_cm-1": 28, "speed_km_per_s": 4.0, "lifetime_ps": 60, "percent_of_heat": 2.7}, {"branch": 2, "at": "q = (2/9, 2/9, 0)", "equivalent_wavevectors": 12, "frequency_cm-1": 25, "speed_km_per_s": 2.5, "lifetime_ps": 89, "percent_of_heat": 2.7}], "heat_capacity_weighted_anharmonic_linewidth_percent_of_frequency": 0.77, "cubic_forces_at_classical_thermal_displacements_percent_of_harmonic": 19, "four_phonon_percent_of_heat_carrying_phonons_scattering": 5, "tunnelling_percent_of_conductivity": 3}, "ground_state": {"method": "r²SCAN", "program": "dft", "energy_above_hull_meV_per_atom": 13, "magnetic_order": "ferromagnetic"}, "notes_on_the_results": {"notes": ["Its phonons live so long that scattering by electrons, which is left out, may well dominate. So the conductivity may be several times too high, and fall too fast with temperature.", "The conductivity would be 5% higher without four-phonon scattering, and 1% lower in the relaxation-time approximation.", "Our own correction for the longest sound waves, which phono3py's mesh samples poorly, gives 12% of the conductivity.", "The grains' walls are taken to scatter every phonon. The conductivity in grains includes 0.19 W/(m K) of tunnelling, which was calculated again with the walls' scattering added to the modes' widths.", "Tunnelling isn't calculated again for the mean values without four-phonon scattering and with one isotope of each element, but is held at 0.22 W/(m K).", "By the fitted force constants, the lowest optical mode at Γ is 78 cm⁻¹, with 45% of its kinetic energy on In, 43% on Se (25% on Se1 and 19% on Se2) and 11% on Cr; and the lowest mode of the waves that double the cell, at L, is 44 cm⁻¹, moving the atoms mostly across the wavevector, with 66% of its kinetic energy on Se (33% on Se1 and 33% on Se2) and 22% on Cr. A mode can be low because its atoms are heavy, so these shares needn't show which atom is held most loosely.", "A separate calculation of its harmonic spectrum, by frozen waves, found no imaginary mode at its own wavevectors.", "The remaining notes are on the crystal's structure and ground state.", "The ground state's Fermi level lies about 0.7 eV above a gap of about 0.4 eV, with 1 electron between them for every 14 atoms."]}, "run_times": {"this_property": ["Drawing of randomly displaced supercells: 2 s on 4 vCPUs (AMD EPYC).", "r²SCAN single point, 60 runs (spin-polarised): from 65 s (42 atoms, 24 k-points) to 3.2 min (70 atoms, 30 k-points) on 16 vCPUs, summing to 1.7 h.", "phono3py and FourPhonon, phonon Boltzmann transport with three-phonon scattering and randomly sampled four-phonon processes, after a fit of force constants to given forces (14 atoms, 729 three-phonon q-points): 83 s on 16 vCPUs (AMD EPYC).", "Together these used 28 vCPU-hours."]}}